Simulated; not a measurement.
{"formula": "BaCuF4", "space_group": "Cmc2_1", "property": "electric field gradients and quadrupole couplings", "method": {"name": "r²SCAN", "program": "dft", "known_error": "In our tests on 74 crystals, none a known magnet or with a U, 83 quadrupole couplings lay typically 10% from the measured ones, but small ones can be far off, and in four salts with nearly degenerate d orbitals Fe's Mössbauer splittings were mostly 1.6 to 3 times too large."}, "notes": ["The gradients are for atoms at rest. Vzz is the tensor's principal value of largest size. A coupling is the size of eQVzz/h, for the isotope's tabulated quadrupole moment Q (Stone, IAEA, INDC(NDS)-0833, 2021). A site's number counts its element's sites in the structure's order.", "The gradients are those of the magnetic state, whose order, uneven filling of the orbitals or slight distortion can give a site a gradient or an asymmetry that the structure's symmetry forbids. Where it makes a site's atoms differ, the largest is given. An NQR line leaves out the hyperfine field of that order, which would split it.", "The remaining notes are on the crystal's structure and ground state.", "r²SCAN can choose the wrong magnetic order, or give one to a crystal that really has none."], "caution": "The crystal's structure or ground state is in some doubt; see the notes after the results.", "values": {"sites": {"Ba": {"Vzz_1e21_V_per_m2": 6.95, "asymmetry": 0.7, "isotope": "137Ba", "quadrupole_coupling_size_MHz": 39.7, "highest_NQR_line_MHz": 21.4}, "Cu": {"Vzz_1e21_V_per_m2": -21.5, "asymmetry": 0.06, "Vzz_axis": "along a", "isotope": "63Cu", "quadrupole_coupling_size_MHz": 114, "highest_NQR_line_MHz": 57.3}, "F1": {"Vzz_1e21_V_per_m2": 2.99, "asymmetry": 0.26}, "F2": {"Vzz_1e21_V_per_m2": 8.35, "asymmetry": 0.11}, "F3": {"Vzz_1e21_V_per_m2": 8.08, "asymmetry": 0.04}, "F4": {"Vzz_1e21_V_per_m2": 12.5, "asymmetry": 0.05}}}, "structure": {"cell": {"a": 4.537, "b": 13.866, "c": 5.481}, "sites": [["Ba", "4a", 0, 0.1339, 0], ["Cu", "4a", 0, 0.4059, 0.023], ["F", "4a", 0, 0.0715, 0.5188], ["F", "4a", 0, 0.3008, 0.2398], ["F", "4a", 0, 0.3243, 0.7488], ["F", "4a", 0, 0.4813, 0.3206]], "relaxed_in": "r²SCAN", "starting_structure": "a measured one from the Crystallography Open Database"}, "ground_state": {"method": "r²SCAN", "program": "dft", "energy_above_hull_meV_per_atom": 0, "magnetic_order": "antiferromagnetic"}, "notes_on_the_results": {"notes": ["By Löwdin's projections, Cu's d orbitals hold 9.20 electrons, and dxy + dx²−y² − (dxz + dyz)/2 − dz² is −0.72, with z along the axis of Vzz. These counts move charge from anions to cations, so they compare only between sites with like neighbours, and to about 0.03 electron. A positive imbalance makes Vzz more positive, but uneven p orbitals, which aren't counted, often outweigh it.", "The remaining notes are on the crystal's structure and ground state.", "Learned potentials relaxed some other structures of this formula and put them higher, and DFT didn't calculate them, so one may still be lower.", "Without a U, the gap in r²SCAN of a compound with moments on an open d shell can be several times too narrow."]}, "run_times": {"this_property": ["r²SCAN single point with electric field gradients (24 atoms, 120 k-points, spin-polarised): 58 s on 16 vCPUs (AMD EPYC).", "r²SCAN single point (24 atoms, 120 k-points, spin-polarised): 23 s on 16 vCPUs (AMD EPYC).", "Together these used 22 vCPU-minutes."]}}